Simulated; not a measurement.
{"property": "adsorption energy", "adsorbate": "SiH3(NMe2)", "adsorbate_name": "(dimethylamino)silane", "adsorbate_formula": "C2H9NSi", "surface": "bare ZrN(100)", "series": ["Adsorption of SiH3(NMe2) on the bare (100) faces of cubic nitrides and carbides, changing the compound"], "definition": "The energy of the slab with one adsorbate, less those of the relaxed clean slab and the free adsorbate, so that a negative one means binding. It has no zero-point, thermal or spin–orbit term.", "method": "Plane-wave PAW DFT, with a dipole correction and Gaussian smearing of 0.2 eV, extrapolated to none. r²SCAN+rVV10 relaxed the slabs at a cutoff of 570 eV with a shifted 2×2 mesh, and their energies are single points with a Γ-centred 3×3 mesh. rev-vdW-DF2 and vdW-DF2 each relaxed the lowest structure and its references again, with no search of its own (so a looser form may be lower in it) and with the slab scaled to its own lattice, at 510 eV (570 for vdW-DF2). The free adsorbate is in a box, at Γ with 0.01 eV of smearing, relaxed from a conformer that the learned potential OrbMol chose. The DFT code's cutoffs are the middle of a smooth edge, and its single points have its search for lower electronic states. The slab's runs have no spin.", "slab": "The slab was cut from the bulk crystal, with 4 atomic layers. The lowest 2 are held at the bulk's places. Its cell has 52 Zr and 52 N, and one adsorbate on one side, which is 0.73 per nm².", "search": "The learned potential PET-MAD with D3 and another learned potential proposed poses from 240 starts and 48 further moves. DFT took a few steps in 7 trials, and went on to relax 2. The search was for the whole molecule, and didn't look for its reactions, whose products may lie much lower. Starts were put in contact, so a barrier may lie between the gas and a structure here.", "known_errors": "Against 5 measured energies of small molecules on RuO₂, IrO₂ and TiN, r²SCAN+rVV10 failed our check. It missed them by 0.47 eV on average (41% of their mean), mostly binding too strongly. The other methods' errors in the energies were 31% in rev-vdW-DF2, 17% in vdW-DF2 and 36% in RPBE. None of those adsorbates had Si. Against the RPA on its own structures, on Cu, Ru, Mo and TiN, r²SCAN+rVV10 bound molecules more strongly by 0.42 eV on average (44%, in 38 cases), and atoms and radicals by 0.45 eV (12%, in 17). rev-vdW-DF2 did so by 21% and 13%. In 70 random cases, two searches that were at least as thorough as this one differed by over 0.05 eV in five (by up to 1.2 eV, or about 50%), and in a sixth only one of them found a minimum with the molecule whole. So a lower structure is missed in a few per cent or more. In 25 cases, 1.3 to 2 times the area moved the energy by 0.02 eV on average (1%), and 0.19 at most. On ten metallic faces two more held layers moved CO's and O's energies by 0.06 eV on average (2%), and by 0.13 at most.", "adsorption_energy_eV": {"r²SCAN+rVV10": -2.23, "rev-vdW-DF2": -1.88, "vdW-DF2": -1.21}, "agreement": "The 3 functionals agree on the sign. They span 1.02 eV, or 46% of r²SCAN+rVV10's value.", "log10_of_the_desorption_rate_per_s": {"about": "Only an estimate, which takes the binding energy for the barrier. Its prefactor of 1e16 per second is assumed, and could be off by two or three powers of ten. Each 0.1 eV of error in the energy is about another, and r²SCAN+rVV10 mostly binds too strongly, so the true rate is probably higher, and may lie outside the range. A reaction may come first.", "150 °C": {"r²SCAN+rVV10": -11, "range_over_the_functionals": [-11, 2]}, "300 °C": {"r²SCAN+rVV10": -4, "range_over_the_functionals": [-4, 5]}}, "in_r²SCAN+rVV10": {"geometry": {"about": "A bond here is a distance within 0.4 Å of the sum of two covalent radii, or 0.3 Å with H.", "binding": "Its Si is bonded to 1 N of the surface; 2 of its H are each bonded to 1 Zr of the surface; its N is bonded to 1 Zr of the surface.", "bonds_to_the_surface": {"adsorbate Si (which had bonds to 3 H and 1 N) to surface N (which had bonds to 5 Zr)": {"ang": [1.75], "bond_index_ICOBI": [0.77]}, "adsorbate H (which had bonds to 1 Si) to surface Zr (which had 5 N among its neighbours)": {"ang": [2.16, 2.16], "bond_index_ICOBI": [0.19, 0.18]}, "adsorbate N (which had bonds to 2 C and 1 Si) to surface Zr (which had 5 N among its neighbours)": {"ang": [2.58], "bond_index_ICOBI": [0.24]}}, "height_of_its_lowest_Si_over_the_outermost_N_and_Zr_ang": 1.81, "its_most_changed_bonds_free_and_adsorbed_ang": {"Si–H": [[1.483, 1.611], [1.496, 1.61], [1.483, 1.555]], "Si–N": [[1.717, 1.821]], "C–N": [[1.45, 1.469], [1.45, 1.469]]}, "angles_free_and_adsorbed_deg": {"at its bonded N": [[112.9, 120.3, 120.3], [108.1, 120.4, 120.5]]}, "largest_move_in_the_slab_but_for_H_ang": {"Zr": 0.12}, "shortest_distance_to_its_periodic_images_ang": 6.77}, "parts_of_the_energy_eV": {"straining_the_slab": 0.28, "straining_the_adsorbate": 2.78, "joining_the_two_in_those_shapes": -5.29}, "rVV10's_term_within_the_whole_eV": -0.5, "bader_charges_e": {"net_on_the_adsorbate's_atoms": -0.01, "at_its_closest_bonds_before_and_after": {"adsorbate Si (which had bonds to 3 H and 1 N)": [2.9, 2.94], "surface N (which had bonds to 5 Zr)": [-1.93, -2.17], "adsorbate H (which had bonds to 1 Si)": [-0.7, -0.72], "adsorbate N (which had bonds to 2 C and 1 Si)": [-1.54, -1.48]}}, "dipole_of_the_free_adsorbate_debye": 1.03, "work_function_clean_and_covered_eV": [2.29, 2.27], "d_band_centre_of_the_clean_site_from_the_fermi_level_eV": {"Zr": 1.4}, "other_relaxed_structures": [{"binding": "Its Si is bonded to 2 Zr of the surface; 2 of its H are each bonded to 1 Zr of the surface; its N is bonded to 1 Zr of the surface.", "closest_bonds": ["adsorbate Si (which had bonds to 3 H and 1 N) to surface Zr (which had 5 N among its neighbours), 2.75 Å", "adsorbate H (which had bonds to 1 Si) to surface Zr (which had 5 N among its neighbours), 2.06 Å"], "energy_from_the_same_zero_eV": -1.5}], "structure": {"about": "In Å, from the slab's nearest atom, with z along the outward normal.", "cell_ang": [[11.67, 0.0, 0.0], [0.0, 11.67, 0.0], [0.0, 0.0, 28.0]], "adsorbate": ["Si 0.00 0.01 1.75", "H -0.29 1.47 2.19", "H -1.58 -0.28 1.93", "H 1.56 0.34 1.93", "C -0.74 -2.41 3.09", "N 0.33 -1.66 2.41", "C 1.60 -1.96 3.09", "H -0.79 -2.15 4.15", "H -0.52 -3.49 3.02", "H -1.70 -2.23 2.62", "H 1.55 -1.69 4.15", "H 1.80 -3.03 3.02", "H 2.42 -1.42 2.61"], "nearest_atoms_of_the_slab": ["N 0.00 0.00 0.00", "Zr -2.33 -0.46 -0.09", "Zr 2.34 0.46 -0.09", "Zr -0.47 2.35 -0.10", "Zr 0.47 -2.35 -0.07", "N 2.70 -1.80 -0.02", "N -1.80 -2.70 -0.02", "N -2.70 1.81 -0.01", "N 1.80 2.70 -0.01", "N 0.90 -4.50 0.04", "N -4.50 -0.90 0.03", "N 4.50 0.90 0.03", "Zr -1.35 -4.96 -0.14", "Zr 3.16 -4.04 -0.14", "Zr -4.04 -3.15 -0.14", "Zr 4.96 -1.35 -0.14", "N -0.91 4.50 0.03"]}}, "as_the_other_functionals_relaxed_it": {"rev-vdW-DF2": {"lattice_longer_by_percent": 0.0, "bond_from_its_Si_to_N_ang": 1.76}, "vdW-DF2": {"lattice_longer_by_percent": 2.4, "bond_from_its_Si_to_N_ang": 1.78}}, "orbital_levels_from_the_vacuum_eV": {"about": "An empty level within 1.2 eV of the vacuum is left out.", "r²SCAN+rVV10": {"free_adsorbate": {"highest_filled": -5.36}}}, "runs_below": "They are those on the slab with its adsorbate, and any that ran out of memory. The references' had like inputs, and are left out with their warnings. The first steps were stopped after six on purpose, which the DFT code can call a failure.", "run_times": ["relaxations with a learned potential, and not DFT (117 atoms): 25 s on one shared H100.", "search for poses with the learned potential PET-MAD-S 1.6.0 and D3 (117 atoms): 1,687 s on 16 vCPUs (AMD EPYC).", "r²SCAN+rVV10 first steps from several poses in the DFT code, 2 runs (117 atoms): 1,027 to 1,172 s each on 8 vCPUs (AMD EPYC, Intel Xeon).", "r²SCAN+rVV10 relaxation (117 atoms): 262 s on 8 vCPUs (AMD EPYC).", "r²SCAN+rVV10 single point, 2 runs (117 atoms): 673 to 1,123 s each on 16 vCPUs (Intel Xeon).", "rev-vdW-DF2 relaxation (117 atoms): 594 s on 8 vCPUs (Intel Xeon).", "rev-vdW-DF2 single point (117 atoms): 154 s on 16 vCPUs (Intel Xeon).", "vdW-DF2 relaxation (117 atoms): 734 s on 8 vCPUs (Intel Xeon).", "vdW-DF2 single point (117 atoms): 186 s on 16 vCPUs (Intel Xeon)."]}